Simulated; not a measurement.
{"formula": "K2ReH9", "space_group": "P-62m", "property": "relaxed structure and ground state", "method": {"name": "optB88-vdW", "program": "VASP 6.6.1", "in_general": "The crystal is relaxed with density functional theory in VASP, a plane-wave PAW code, using optB88-vdW, a nonlocal van der Waals functional, with spin. DFT starts from a learned potential's guess (PET-MAD or PET-OMat) where that lies near the starting structure, and from the starting structure too where the guess goes far. A few collinear magnetic orders are tried wherever a moment survives, and the relaxation keeps the starting symmetry unless such an order lowers it. All this is at 0 K, for perfectly ordered crystals, without zero-point energy, spin–orbit coupling or a Hubbard U. VASP gives the energies, forces and stresses, and our own optimiser moves the atoms and the cell, with the stress corrected for the finite cutoff."}, "structure": {"cell": {"a": 9.444, "c": 5.481}, "sites": [["K", "3f", 0.4078, 0, 0], ["K", "3g", 0.7372, 0, 0.5], ["Re", "1a", 0, 0, 0], ["Re", "2d", "1/3", "2/3", 0.5], ["H", "3f", 0.821, 0, 0], ["H", "6i", 0.1293, 0, 0.2186], ["H", "6k", 0.1414, 0.5055, 0.5], ["H", "12l", 0.2196, 0.6891, 0.2746]], "relaxed_in": "optB88-vdW", "starting_structure": "a measured one from the Crystallography Open Database", "before_relaxation": {"space_group": "P-62m", "cell": {"a": 9.599, "c": 5.549}, "sites": [["K", "3f", 0.4124, 0, 0], ["K", "3g", 0.7373, 0, 0.5], ["Re", "1a", 0, 0, 0], ["Re", "2d", "1/3", "2/3", 0.5], ["H", "3f", 0.825, 0, 0], ["H", "6i", 0.1288, 0, 0.2077], ["H", "6k", 0.1442, 0.5127, 0.5], ["H", "12l", 0.2238, 0.6916, 0.2805]]}}, "values": {"volume_Å3_per_atom": 11.76, "density_g_per_cm3": 3.22, "formation_energy_eV_per_atom": -0.301, "band_gap_eV": 5.09, "least_direct_gap_eV": 5.2, "magnetic_order": "none"}, "measured": ["Measured at an unlisted temperature: a = 9.599 Å and c = 5.549 Å (Bronger et al., Zeitschrift für anorganische und allgemeine Chemie 625, 1143, 1999; COD 1520899). The relaxed volume is 4.4% smaller. In the measured cell, the relaxed fractional coordinates put every atom within 0.07 Å of its measured place."], "notes_on_the_results": {"notes": ["Relaxed K₂ReH₉: space group P-62m, 36 atoms in the primitive cell, 11.76 Å³ per atom, 3.22 g/cm³", "Neighbours: K1 has 14 H at 2.85 to 2.99 Å. K2 has 14 H at 2.64 to 3.08 Å. Re1 and Re2 have 9 H at 1.69 to 1.72 Å [ReH₉ tricapped trigonal prism]. H1 has 1 Re at 1.69 Å and 2 K at 2.85 Å. H2 and H4 have 1 Re at 1.71 to 1.72 Å and 3 K at 2.64 to 2.97 Å. H3 has 1 Re at 1.69 Å and 4 K (2 at 2.99, 1 at 3.03 and 1 at 3.08 Å). The shortest K–Re distance is 3.53 Å.", "Formation energy: −0.301 eV per atom, from bcc K (space group Im-3m), hcp Re (space group P6_3/mmc) and H₂ molecules.", "Magnetism: no moments survive from a start with parallel spins.", "Band gap (optB88-vdW): 5.09 eV, indirect, from L to K. The least direct gap is 5.20 eV, at H."]}, "run_times": {"this_calculation": ["The learned potential PET-MAD, first guess at the structure, which DFT may not use (36 atoms): 11 s on 4 vCPUs (AMD EPYC).", "VASP, optB88-vdW single point, 2 runs (36 atoms): 89 s (16 k-points, spin-polarised, light settings) and 1.8 min (96 k-points) on 32 vCPUs.", "The learned potential PET-OMat, finite-difference Hessian to precondition DFT's relaxation (36 atoms): 13 s on 4 vCPUs (AMD EPYC).", "VASP, optB88-vdW relaxation (36 atoms, 16 k-points, 4 steps): 3.7 min on 32 vCPUs (AMD EPYC).", "VASP, optB88-vdW single point with band energies (36 atoms, 45 k-points, bands at 70 k-points): 4.9 min on 32 vCPUs (AMD EPYC).", "Together these used 6.3 vCPU-hours."]}}